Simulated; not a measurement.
{"formula": "HfZrRh2Sb2", "space_group": "R3m", "property": "Mössbauer parameters", "of": {"nucleus": "121Sb"}, "method": {"name": "r²SCAN", "program": "dft", "known_error": "In our tests its isomer shifts missed 16 measured ones by 0.5 mm/s on average, and its quadrupole couplings missed 83 measured ones of various elements, three of them Sb's, by 10% in the median."}, "notes": ["The parameters are for atoms at rest. Velocities are for the γ ray of 37.13 keV. The coupling is eQVzz, for the ground level's tabulated quadrupole moment Q of −543 mb (Stone, IAEA, INDC(NDS)-0833, 2021). A site's number counts its element's sites in the structure's order.", "The isomer shift is against InSb, from the density at the nucleus by a straight line that is fitted to the measured shifts of 16 sites. In our tests that line put InSb itself at +0.47 mm/s, and not at zero. How well it ranks similar crystals hasn't been tested.", "Spin–orbit coupling is left out, which can move the gradients at and beside Hf and Sb. In our tests it moved some heavy elements' by next to nothing, and Bi's in Bi₂Se₃ by over half.", "The remaining notes are on the crystal's structure and ground state.", "The gap in r²SCAN is typically 20 to 30% too narrow, by our tests."], "structure": {"cell": {"a": 4.441, "c": 21.761}, "sites": [["Hf", "3a", 0, 0, 0], ["Zr", "3a", 0, 0, 0.4999], ["Rh", "3a", 0, 0, 0.1245], ["Rh", "3a", 0, 0, 0.6254], ["Sb", "3a", 0, 0, 0.2504], ["Sb", "3a", 0, 0, 0.7496]], "relaxed_in": "r²SCAN", "starting_structure": "a calculated one from the Alexandria database"}, "values": {"sites": {"Sb1": {"isomer_shift_mm_per_s": 2.57, "quadrupole_coupling_mm_per_s": -0.54, "Vzz_1e21_V_per_m2": 1.23, "asymmetry": 0, "Vzz_axis": "along c (towards a neighbouring Rh)"}, "Sb2": {"isomer_shift_mm_per_s": 2.63, "quadrupole_coupling_mm_per_s": 0.52, "Vzz_1e21_V_per_m2": -1.19, "asymmetry": 0, "Vzz_axis": "along c (towards a neighbouring Rh)"}}, "mean_isomer_shift_mm_per_s": 2.6}, "ground_state": {"method": "r²SCAN", "program": "dft", "energy_above_hull_meV_per_atom": 0, "magnetic_order": "none"}, "notes_on_the_results": {"notes": ["By Löwdin's projections, Sb1's valence shell holds 1.49 s and 3.69 p electrons, of which the p orbital along the axis of Vzz holds 1.23 electrons, and the two across it 1.23 each on average; Sb2's valence shell holds 1.49 s and 3.68 p electrons, of which the p orbital along the axis of Vzz holds 1.23 electrons, and the two across it 1.22 each on average. These counts move charge from anions to cations, so they compare only between sites with like neighbours, and to about 0.03 electron. In our tests an imbalance of under 0.2 electron followed the gradient poorly. In a few test crystals an s electron was worth about −19 mm/s of shift, and a p electron +1."]}, "run_times": {"this_property": ["r²SCAN single point with electric field gradients (6 atoms, 338 k-points): 20 s on 4 vCPUs (AMD EPYC).", "r²SCAN single point (6 atoms, 338 k-points): 17 s on 4 vCPUs (AMD EPYC).", "Together these used 2.5 vCPU-minutes."]}}